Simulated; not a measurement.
{"formula": "InP", "space_group": "F-43m", "property": "point defect", "of": {"defect": "Hf on In's site"}, "method": {"name": "DD-RSH-CAM supercell at one k-point, with the atoms relaxed from where r²SCAN+rVV10 left them after a search in PBEsol, and corrected for its size, with r²SCAN+rVV10's changes of energy in a larger supercell of 128 atoms", "program": "VASP 6.6.1, with our DFT code for the band gap and the permittivities, and pydefect 0.10.1 for the correction", "known_error": "Seventeen donors' levels were 0.19 eV from measured ones on average, but the six deeper than 0.1 eV were 0.4 off and the worst 1.7; those tests had no larger supercell and no relaxation in the hybrid. This method failed a later check on impurities of many sorts, though it would have passed without the cases in Ge. It missed 6 of 24 measured levels, and we allowed at most a fifth. With each missed one put at a band edge, it was off by 19% of the gap on average, and a guess of mid-gap by 28%. That leaves out 82 more, which it hadn't settled or hadn't been run for. Of the 17 in hosts other than Ge it missed 3, and was off by 14%, against that guess's 25%."}, "notes": ["Charges from +1 to −3 were calculated, in a supercell of 54 atoms whose images lie 12.5 Å apart. There, at one mean-value k-point, away from Γ, VASP relaxed 22 defect structures with PBEsol, and then, with r²SCAN+rVV10, the best at each charge that the defect held. A relaxation stops, often at its first step in the second functional, once it is predicted to gain under 4 meV more in the first or 8 meV in the second, and that gain is counted. One that runs out of steps may have up to 50 meV left. The size correction (after Kumagai and Oba) uses a static permittivity of 12.5.", "Where Hf has a partly filled d or f shell, its levels are less sure, since its starting structures and spins come from semilocal functionals, and a hybrid too can misplace such a shell.", "Only the nearest neighbours are listed, so longer bonds may be left out.", "A shallow level's depth isn't the hybrid's own, since the model takes its mass and permittivity from the study in r²SCAN.", "Spin–orbit coupling is left out, though it is strong in the 5d shell of Hf, so any level or spin that involves that shell is less sure."], "caution": "The crystal's structure or ground state is in some doubt; see the notes after the results.", "values": {"host_band_gap_eV": 1.46, "stable_charges": [1, 0], "transition_levels": [{"charges": "+1/0", "above_valence_band_eV": 1.46, "below_conduction_band_eV": 0.0, "kind": "shallow donor"}]}, "structure": {"cell": {"a": 5.886}, "sites": [["In", "4a", 0, 0, 0], ["P", "4c", 0.25, 0.25, 0.25]], "relaxed_in": "r²SCAN+rVV10", "starting_structure": "a measured one from the Crystallography Open Database"}, "ground_state": {"method": "r²SCAN+rVV10", "program": "our DFT code", "energy_above_hull_meV_per_atom": 0, "magnetic_order": "none"}, "notes_on_the_results": {"notes": ["VASP then relaxed the perfect cell and five of the defect's structures in DD-RSH-CAM, on the same lattice but without dispersion forces. The perfect cell's atoms hardly moved. The valence-band top is the perfect cell's highest level, moved by r²SCAN's step from its k-point to the true top, and the gap of 1.5 eV is DD-RSH-CAM's by our DFT code. DD-RSH-CAM's share of exact exchange falls from 100% at short range to 10% at long range, which is the inverse of the crystal's electronic permittivity, and is half way between at 0.4 Å.", "With r²SCAN+rVV10, VASP also relaxed the states that are stable or nearly so in a larger supercell, of 128 atoms whose images lie 16.6 Å apart, and corrected them likewise. That changed their energies by +0.01 eV at +1 and +0.03 eV at 0. DD-RSH-CAM wasn't run in that cell, and its energies at those charges are given the same changes.", "As the Fermi level rises through the gap, the defect's charge goes from +1 to 0. (+1/0) is shallow: no deeper state of its electron was found, and a hydrogen-like model with a calculated band mass of 0.097 free-electron masses binds it by under 0.01 eV. No negative state was found to be stable in the gap (though the crossing (+1/−1) lies only 0.49 eV inside the conduction band).", "Counting from the valence-band top, the study from r²SCAN+rVV10's energies, in HSE06's gap of 1.4 eV, has (+1/0) shallow, under 0.01 eV from the conduction-band bottom by a hydrogen-like model.", "At a charge of +1, it has 4 P at 2.49 Å, where In had 4 P at 2.55 Å.", "The defect's own relaxation in DD-RSH-CAM gained 0.01 eV at +1, 0.01 eV at 0, 0.01 eV at −1, 0.01 eV at −2 and 0.02 eV at −3.", "The functionals r²SCAN+rVV10, HSE06 and DD-RSH-CAM agree that this defect can turn positive (a donor level), and that it is stable at a charge of +1 and 0. A level counts here however deep it is, and needn't dope the crystal. The one level that can be compared is (+1/0): r²SCAN+rVV10, HSE06 and DD-RSH-CAM make it shallow by the same hydrogen-like model, and differ by 1% of the gap. These results aren't independent: each hybrid starts from r²SCAN+rVV10's structures and spins and tries no other charge, and r²SCAN+rVV10 takes HSE06's band edges.", "Across a series of dopants on In's site in this crystal, r²SCAN+rVV10, HSE06 and DD-RSH-CAM mostly agree on the trend of the levels that all three give as values. Among 12 dopants, 31 pairs of those levels have the same charges and lie at least 5% of the gap apart in some functional, and all three put 28 of these pairs in the same order. That leaves out any level that one of them doesn't settle, on which they may agree less. On whether a dopant can turn positive, negative, both or neither anywhere in the gap, they agree for 19 of the 21 whose stable charges all three give.", "The remaining notes are on the crystal's structure and ground state.", "At its size, the gap in r²SCAN+rVV10 is typically 20 to 40% too narrow, by our tests, and can be under half the real one."]}, "run_times": {"this_property": ["Our DFT code, r²SCAN DFPT permittivity and Born charges with their ground state (2 atoms, 432 k-points, 2,000-point k-mesh for the density and further k-points of its own for the field's response): 9 s on 4 vCPUs (Intel Xeon).", "Our DFT code, RPA@r²SCAN dielectric matrix at one q-point with its ground state (2 atoms, 2×2×2 k-mesh, 458 empty bands, 150 eV screening cutoff): 2 s on 4 vCPUs (AMD EPYC).", "Our DFT code, DD-RSH-CAM single point (2 atoms, 7×7×7 k-mesh): 8 s on 16 vCPUs (AMD EPYC).", "Our DFT code, DD-RSH-CAM's screened stand-in single point with band energies (2 atoms, 7×7×7 k-mesh, bands at 2 k-points): 17 s on 16 vCPUs (AMD EPYC).", "Our DFT code, r²SCAN single point, 2 runs (2 atoms): 2 s (6×6×6 k-mesh) and 3 s (9×9×9 k-mesh) on 4 vCPUs (Intel Xeon).", "Our DFT code, r²SCAN single point with band energies, 3 runs (2 atoms): from 4 s (7×7×7 k-mesh, bands at 4 k-points) to 7 s (6×6×6 k-mesh, bands at 45 k-points) on 4 vCPUs, summing to 17 s.", "Our DFT code, HSE06 single point with band energies (2 atoms, 7×7×7 k-mesh, bands at 2 k-points): 11 s on 16 vCPUs (AMD EPYC).", "Our DFT code, r²SCAN DFPT Γ-point phonons, permittivity and Born charges with their ground state (2 atoms, 432 k-points, 2,000-point k-mesh for the density and further k-points of its own for the field's response): 14 s on 4 vCPUs (AMD EPYC).", "pydefect, finite-size charge corrections, 36 runs: 2 to 3 s each on 4 vCPUs (AMD EPYC), summing to 96 s.", "Its runs, timed or not, include those on the perfect crystal, and the semilocal search for the defect's structures."]}}